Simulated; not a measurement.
{"formula": "K2MoO3S", "space_group": "C2/m", "property": "relaxed structure and formation energy", "method": {"name": "r²SCAN", "program": "dft", "known_error": "On oxides and halides in our tests, it missed measured formation enthalpies by 0.07 eV per atom and volumes by 1% on average. Its competing phases and elements may have used one too. Put on one zero, their energies agreed within 0.13 meV per atom in nine of ten, but about one magnetic run in fifty ended in another state."}, "notes": ["A learned potential took the relaxation's first steps, and DFT finished it. No distortion of lower symmetry was looked for, except any that an order of spins or orbitals brings, so the crystal may be unstable against one.", "The hull is built from a list of measured and predicted phases of these elements, in the same method. Most of those were relaxed by a learned potential and then loosely by DFT, which in a few left the potential's cell as it was.", "In our tests the cohesive energies of 22 transition metals missed by 0.4 eV per atom on average, and a compound carries its elements' errors in proportion.", "A label such as K1 counts that element's sites, in the structure's order.", "The formation energy is relative to bcc K, bcc Mo, O₂ molecules and orthorhombic S₈.", "Our list of phases has no other structure of this formula, so none was compared.", "In a wide-gap oxide of Ti, V, Nb, Ta, Mo or W, the gap in r²SCAN is typically 0 to 15% below the measured edge of absorption, by our tests."], "values": {"formation_energy_eV_per_atom": -1.998, "energy_above_hull_meV_per_atom": 0, "cohesive_energy_eV_per_atom": 4.68, "band_gap_eV": 3.25, "gap_is_direct": false, "least_direct_gap_eV": 3.28, "density_g_per_cm3": 2.95, "volume_Å3_per_atom": 20.42, "magnetic_order": "none", "dimensions_of_bonding": 3, "is_polar": false, "nearest_neighbours_Å": {"Mo–O": 1.75, "Mo–S": 2.24, "K–O": 2.73}, "neighbours": {"K1": "6 O (2 at 2.73, 2 at 2.89 and 2 at 3.22 Å), 2 S at 3.10 and 3.17 Å and 1 K at 3.19 Å", "K2": "6 O at 2.79 to 3.11 Å and 3 S (2 at 3.30 and 1 at 3.52 Å)", "Mo": "3 O (1 at 1.75 and 2 at 1.76 Å) and 1 S at 2.24 Å [MoO₃S tetrahedron]", "O1": "1 Mo at 1.75 Å and 4 K (1 at 2.79, 1 at 3.04 and 2 at 3.22 Å)", "O2": "1 Mo at 1.76 Å and 4 K at 2.73 to 3.11 Å", "S": "1 Mo at 2.24 Å and 5 K at 3.10 to 3.52 Å"}, "shortest_distances_of_other_pairs_Å": {"K–Mo": 3.68}, "lowest_mixture_of_other_formulas": [{"formula": "K2MoO4", "space_group": "C2/m", "share_of_atoms": 0.5, "formation_energy_eV_per_atom": -2.282, "structure_is_from": "the Materials Project"}, {"formula": "K2MoO2S2", "space_group": "C2/c", "share_of_atoms": 0.5, "formation_energy_eV_per_atom": -1.712, "structure_is_from": "the Materials Project"}], "energy_above_that_mixture_meV_per_atom": -1}, "structure": {"cell": {"a": 12.953, "b": 6.144, "c": 7.611, "beta": 109.24}, "sites": [["K", "4i", 0.0077, 0, 0.2952], ["K", "4i", 0.3265, 0, 0.7645], ["Mo", "4i", 0.3503, 0, 0.2908], ["O", "4i", 0.4493, 0, 0.1802], ["O", "8j", 0.1343, 0.2659, 0.5699], ["S", "4i", 0.1811, 0, 0.0824]], "relaxed_in": "r²SCAN", "before_relaxation": {"source": "a calculated one from the Materials Project", "space_group": "C2/m", "cell": {"a": 13.062, "b": 6.245, "c": 7.866, "beta": 109.77}, "sites": [["K", "4i", 0.0078, 0, 0.2946], ["K", "4i", 0.3263, 0, 0.7702], ["Mo", "4i", 0.3495, 0, 0.2916], ["O", "4i", 0.4477, 0, 0.1797], ["O", "8j", 0.1338, 0.2641, 0.5721], ["S", "4i", 0.1788, 0, 0.0875]]}}, "notes_on_the_results": {"notes": ["The relaxed crystal is itself among the listed phases, one from the Materials Project, and the Materials Project or the COD lists a sample in its space group.", "No moments survive from a start with parallel spins.", "The band gap is indirect, from the zone-boundary point k = (1, 0, 0) to Γ. The least direct gap lies at the zone-boundary point k = (1, 0, 0). Here k is in the reciprocal axes of the conventional cell."]}, "run_times": {"relaxation_and_ground_state": ["r²SCAN single point, 2 runs (14 atoms): 15 s (36 k-points, spin-polarised) and 16 s (135 k-points) on 4 vCPUs (AMD EPYC).", "r²SCAN relaxation (14 atoms, 36 k-points, 5 steps): 8 s on 16 vCPUs (AMD EPYC).", "r²SCAN single point with band energies (14 atoms, 36 k-points, bands at 107 k-points): 10 s on 16 vCPUs (AMD EPYC).", "r²SCAN single point with band energies (14 atoms, 36 k-points, bands at 32 k-points): 12 s on 4 vCPUs (AMD EPYC).", "Together these used 7.7 vCPU-minutes."]}}